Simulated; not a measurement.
{"formula": "HfPd5", "space_group": "Cmmm", "property": "relaxed structure and formation energy", "method": {"name": "r²SCAN", "program": "dft", "known_error": "On alloys and other crystals with few anions or none in our tests, it missed measured formation enthalpies by 0.05 eV per atom and volumes by 1.5% on average. Its competing phases and elements may have used one too. Put on one zero, their energies agreed within 0.13 meV per atom in nine of ten, but about one magnetic run in fifty ended in another state."}, "notes": ["A learned potential took the relaxation's first steps, and DFT finished it. No distortion of lower symmetry was looked for, except any that an order of spins or orbitals brings, so the crystal may be unstable against one.", "The values with spin–orbit coupling rest on a further run, with no atom moved. All the others leave it out.", "The hull is built from a list of measured and predicted phases of these elements, in the same method. Most of those were relaxed by a learned potential and then loosely by DFT, which in a few left the potential's cell as it was.", "In our tests the cohesive energies of 22 transition metals missed by 0.4 eV per atom on average, and a compound carries its elements' errors in proportion.", "The states at the Fermi level are averaged over about 0.1 eV.", "A label such as Pd1 counts that element's sites, in the structure's order.", "Our list of phases has no other structure of this formula, so none was compared.", "The relaxed crystal is itself among the listed phases, one from the Materials Project."], "structure": {"cell": {"a": 3.997, "b": 11.711, "c": 3.988}, "sites": [["Hf", "2a", 0, 0, 0], ["Pd", "2c", 0.5, 0, 0.5], ["Pd", "4i", 0, 0.3363, 0], ["Pd", "4j", 0, 0.1662, 0.5]], "relaxed_in": "r²SCAN", "before_relaxation": {"source": "a calculated one from the Materials Project", "space_group": "Cmmm", "cell": {"a": 3.994, "b": 11.724, "c": 3.989}, "sites": [["Hf", "2a", 0, 0, 0], ["Pd", "2c", 0.5, 0, 0.5], ["Pd", "4i", 0, 0.3366, 0], ["Pd", "4j", 0, 0.1658, 0.5]]}}, "values": {"formation_energy_eV_per_atom": -0.64, "energy_above_hull_meV_per_atom": 0, "cohesive_energy_eV_per_atom": 5.12, "band_gap_eV": 0.0, "states_at_fermi_level_per_eV_per_atom": 0.29, "unenhanced_sommerfeld_coefficient_mJ_per_K2_per_mol_of_atoms": 0.69, "density_g_per_cm3": 12.64, "volume_Å3_per_atom": 15.56, "magnetic_order": "none", "formation_energy_with_spin_orbit_eV_per_atom": -0.639, "band_gap_with_spin_orbit_eV": 0.0, "states_at_fermi_level_with_spin_orbit_per_eV_per_atom": 0.3, "dimensions_of_bonding": 3, "is_polar": false, "nearest_neighbours_Å": {"Hf–Pd": 2.77, "Pd–Pd": 2.77}, "neighbours": {"Hf": "12 Pd (4 at 2.77, 4 at 2.79 and 4 at 2.82 Å) [cuboctahedron]", "Pd1": "8 Pd (4 at 2.77 and 4 at 2.79 Å) and 4 Hf at 2.82 Å [cuboctahedron]", "Pd2": "10 Pd (2 at 2.77, 6 at 2.82 and 2 at 2.84 Å) and 2 Hf at 2.77 Å [cuboctahedron]", "Pd3": "2 Hf at 2.79 Å and 10 Pd (2 at 2.79, 2 at 2.80 and 6 at 2.82 Å) [cuboctahedron]"}, "shortest_distances_of_other_pairs_Å": {"Hf–Hf": 3.99}, "lowest_mixture_of_other_formulas": [{"formula": "HfPd8", "space_group": "I4/mmm", "share_of_atoms": 0.6, "formation_energy_eV_per_atom": -0.453, "structure_is_from": "Alexandria"}, {"formula": "HfPd3", "space_group": "P6_3/mmc", "share_of_atoms": 0.4, "formation_energy_eV_per_atom": -0.881, "structure_is_from": "the Materials Project"}], "energy_above_that_mixture_meV_per_atom": -16}, "notes_on_the_results": {"notes": ["The formation energy is relative to hcp Hf and fcc Pd (ferromagnetic in r²SCAN, unlike the real metal; the moments lower it by about 10 meV per atom).", "No lower state came from starting with parallel spins.", "Its electrons could fill whole bands, but these overlap the next by at least 1.03 eV."]}, "run_times": {"relaxation_and_ground_state": ["r²SCAN single point, 5 runs (6 atoms): from 9 s (324 k-points, light settings) to 24 s (972 k-points) on 4 vCPUs (AMD EPYC), summing to 69 s.", "r²SCAN relaxation (6 atoms, 400 k-points, 5 steps): 21 s on 4 vCPUs (AMD EPYC).", "r²SCAN single point with band energies (6 atoms, 480 k-points, bands at 358 k-points): 10 s on 16 vCPUs (AMD EPYC).", "r²SCAN single point with density of states (6 atoms, 192 k-points, 1,536-point k-mesh for the density of states): 17 s on 4 vCPUs (AMD EPYC).", "r²SCAN+SOC single point with density of states (6 atoms, 192 k-points, 1,536-point k-mesh for the density of states): 37 s on 16 vCPUs (Intel Xeon).", "Together these used 20 vCPU-minutes."]}}